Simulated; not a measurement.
{"material": "amorphous SiO₂/largely crystalline HfO₂ with an oxide layer of 75% Ge and 25% In", "family": "dipole layers between amorphous silica and largely crystalline hafnia", "design": {"dopant": "In", "codopant": "Ge", "share": 75}, "added_cations_1e14_per_cm2": {"Ge": 5.44, "In": 1.81}, "method": "Learned potentials made this structure. NEP89 quenched the two films, and PET-MAD relaxed them, and then, with every mass set to 25 u, melted the middle of the stack at 5000 K, held it at 3200 K for 4.5 ps, cooled it to 1400 K in 9 ps and then to 100 K, and relaxed it. r²SCAN at 500 eV (PAW, Γ point, dipole correction) then relaxed it for up to 12 steps, towards 0.12 eV/Å. Atoms tagged 0 stayed where the potentials put them, and those tagged 2 moved as one body. The undoped stacks' and crystalline oxides' values were calculated beforehand in the DFT code, with the same PAW files. A threshold shift is the vacuum step of a blank, which is the same stack with a layer of HfO₂, less this stack's.", "check_against_measurements": "This method missed its check: for six elements, differences between mean shifts were 0.32 V off, where 0.25 was allowed and predicting no change gives 0.44. That supports a large change's direction, and not its size. The other quantities are unchecked. No measured shift was compared for Ge. No measured shift was compared for In.", "limits": "There is no silicon channel, gate metal or fixed charge, and the layer was put at the interface by hand. The potentials have no explicit long-range electrostatics. PET-MAD's energies favour large dipoles more than r²SCAN's do, so it probably exaggerates differences between layers. The slab's free faces can set its gap. The melt's height is fixed by an assumed volume for each oxide, which the added thickness mostly repeats.", "note": "This is one small glass. Its step scatters from glass to glass by 0.6 to 1.2 V, depending on the layer, so only the mean of many is a prediction. A state's shares are as the DFT code divides it among the atoms, and another division would give other shares.", "zero_of_the_shifts": "The blank only adds HfO₂ to HfO₂, which should shift nothing, yet its vacuum step lies 0.26 ± 0.05 V from that of the stack with no layer, for an unknown cause. So the zero of these shifts is unsure by about that much, and those from the blank were mostly more negative than the measured ones. This layer's mean shift is negative from the blank and positive from the stack with no layer, so the calculation doesn't show which way it moves a threshold.", "threshold_shift_of_all_cells_V": {"mean": -0.107, "standard_error": 0.071, "cells": 124, "mean_from_the_stack_with_no_layer": 0.168}, "r2SCAN": {"vacuum_step_hafnia_less_silica_eV": -2.054, "slab_gap_eV": 3.892, "highest_filled_state_shares": {"O": 0.96, "Si": 0.03, "Hf": 0.0, "In": 0.01, "Ge": 0.0}, "lowest_empty_state_shares": {"O": 0.6, "Si": 0.03, "Hf": 0.07, "In": 0.16, "Ge": 0.14}, "threshold_shift_V": 0.909, "largest_force_left_eV_per_angstrom": 0.067, "dopants": {"Ge": {"effective_coordination_number": 4.1, "oxygen_bond_angstrom": 1.769, "share_of_its_oxygens_on_Si": 0.33, "share_of_its_oxygens_on_Hf": 0.43}, "In": {"effective_coordination_number": 3.97, "oxygen_bond_angstrom": 2.055, "share_of_its_oxygens_on_Si": 0.5, "share_of_its_oxygens_on_Hf": 0.38}}, "Si_O_Si_bridges": 41, "oxygens_on_one_Si": 14, "O_O_bonds": 0}, "structure_from_the_learned_potentials": {"cell_angstrom": [10.5, 10.5, 29.0], "elements": "O O O O O O O O O Si O O Si Si O Si Si Si O O O O O O O Si O O O O O Si O O O O O O O O O O Si Si Si O Si O O O Si O O O Si Si O O Si Si Si O Si O Si Si O O Si O Si Si O Hf O O Hf Hf Hf O O Hf Hf O O O O Hf O O O O Hf Hf Hf Hf Hf O O O O Hf Hf O O O Hf O Hf O O O Hf Hf O O Hf O O Hf O Hf O O O Hf Hf O O O O O O Hf O O O O O O O O O O O O O In O O O O Ge Ge O O Ge O O Ge Ge Ge O O In O O", "tags": "01101110110101000101001000100111001000011100110111111101000100000100111121112212122111121122111111222112222212221121222222121221111122122212111111111111111111111111111", "positions_angstrom": [[2.528, 2.356, 7.761], [2.242, 8.938, 10.39], [9.507, 10.107, 10.676], [9.384, 2.866, 5.488], [9.6, 1.362, 15.311], [1.529, 3.987, 14.334], [7.992, 9.43, 12.562], [5.701, 1.542, 8.147], [4.038, 2.33, 9.935], [1.481, 7.607, 9.891], [9.777, 0.232, 5.758], [1.84, 6.273, 10.666], [1.121, 2.605, 8.535], [9.245, 10.401, 12.224], [4.651, 5.591, 5.219], [5.046, 5.304, 8.373], [5.757, 1.38, 6.534], [9.165, 8.929, 9.631], [10.267, 6.33, 7.574], [6.257, 1.953, 13.142], [6.161, 8.542, 7.876], [0.676, 4.146, 8.379], [3.946, 7.458, 14.716], [8.3, 8.687, 6.207], [2.06, 7.514, 8.359], [2.782, 2.344, 6.143], [3.244, 0.495, 11.435], [6.246, 7.569, 5.433], [6.214, 5.723, 7.341], [7.636, 8.273, 9.846], [10.352, 7.833, 9.884], [8.992, 5.007, 11.551], [2.756, 3.814, 5.455], [6.211, 10.37, 6.059], [6.632, 1.983, 10.562], [10.495, 1.789, 7.694], [9.468, 9.701, 8.213], [2.093, 6.323, 6.05], [4.251, 1.66, 5.921], [4.996, 9.109, 10.241], [1.422, 2.088, 10.043], [4.348, 6.05, 12.515], [6.706, 8.83, 6.379], [8.045, 3.649, 6.075], [3.599, 9.454, 11.072], [7.972, 3.781, 11.87], [3.29, 5.213, 6.037], [6.051, 7.933, 13.389], [10.475, 10.15, 13.24], [5.203, 6.633, 9.402], [2.829, 1.98, 10.915], [5.665, 4.052, 9.181], [2.276, 9.079, 15.709], [8.269, 6.194, 12.456], [1.117, 7.121, 7.088], [7.378, 2.281, 11.974], [1.428, 1.684, 5.494], [7.371, 4.934, 5.247], [9.78, 4.975, 8.34], [1.819, 3.058, 15.655], [6.162, 5.963, 5.736], [6.855, 2.518, 6.098], [9.676, 9.382, 6.642], [8.59, 4.231, 7.515], [10.389, 1.69, 6.062], [6.011, 8.098, 9.405], [3.717, 4.89, 7.568], [0.492, 8.458, 6.397], [4.494, 7.484, 13.182], [9.235, 5.151, 9.926], [5.541, 2.463, 9.46], [7.287, 8.861, 13.863], [3.519, 9.091, 23.781], [3.633, 4.378, 18.054], [0.101, 2.671, 19.475], [5.442, 5.707, 18.078], [1.77, 2.69, 23.351], [1.771, 7.939, 23.349], [10.407, 4.247, 18.292], [7.022, 6.65, 23.718], [4.528, 0.716, 15.286], [3.519, 5.275, 22.25], [5.27, 7.938, 23.35], [8.268, 0.498, 17.835], [8.626, 2.973, 17.788], [3.634, 5.468, 20.104], [7.063, 5.499, 20.134], [0.024, 0.025, 22.25], [8.503, 8.159, 17.9], [3.212, 2.763, 19.345], [0.018, 3.841, 23.774], [5.269, 9.405, 21.961], [1.817, 1.236, 19.566], [5.086, 1.709, 19.622], [5.05, 6.966, 19.697], [0.639, 0.04, 15.068], [7.024, 4.203, 18.565], [6.807, 8.014, 19.688], [0.021, 6.651, 23.717], [3.522, 1.401, 23.723], [1.771, 4.154, 21.959], [6.878, 9.537, 18.343], [3.832, 10.14, 16.777], [8.773, 9.409, 21.957], [1.773, 1.428, 21.769], [8.774, 6.68, 21.763], [8.77, 2.688, 23.344], [0.021, 9.092, 23.775], [8.828, 1.484, 19.647], [7.018, 3.839, 23.77], [5.267, 1.426, 21.763], [7.022, 1.399, 23.714], [8.686, 6.852, 19.62], [1.804, 6.694, 19.682], [5.27, 6.677, 21.766], [2.391, 0.452, 17.83], [5.269, 2.689, 23.344], [8.77, 4.158, 21.956], [8.776, 1.429, 21.761], [0.02, 5.274, 22.249], [1.773, 6.676, 21.766], [7.021, 0.023, 22.248], [10.474, 0.259, 20.104], [3.52, 3.842, 23.777], [6.639, 5.59, 15.164], [7.02, 5.274, 22.249], [3.52, 0.024, 22.255], [10.387, 5.561, 20.14], [5.346, 8.591, 17.208], [3.559, 0.368, 20.219], [3.365, 7.929, 19.386], [5.307, 0.403, 18.109], [1.773, 9.403, 21.957], [8.772, 7.941, 23.346], [7.105, 0.152, 20.081], [3.52, 6.65, 23.721], [0.021, 1.4, 23.721], [5.268, 4.156, 21.955], [6.911, 2.172, 15.867], [7.021, 9.09, 23.774], [7.114, 2.72, 19.9], [0.182, 7.873, 19.124], [9.358, 5.222, 14.884], [8.697, 1.417, 12.301], [1.471, 6.596, 14.069], [10.369, 9.816, 16.74], [10.484, 4.858, 12.294], [5.284, 6.741, 16.173], [3.252, 6.306, 16.756], [0.601, 3.373, 16.677], [1.721, 5.107, 18.452], [2.778, 3.072, 12.081], [8.46, 1.703, 16.513], [2.223, 7.252, 15.613], [8.711, 5.458, 18.164], [3.724, 8.709, 12.493], [6.088, 1.159, 14.69], [0.615, 7.049, 16.557], [1.876, 1.522, 15.169], [0.35, 5.215, 14.001], [7.989, 6.152, 14.232], [10.23, 8.283, 17.431], [8.245, 7.846, 14.708], [6.922, 10.094, 14.855], [2.669, 5.056, 11.992], [3.199, 3.484, 16.37], [5.34, 3.203, 18.182]]}, "structure_after_r2SCAN": {"cell_angstrom": [10.5, 10.5, 29.0], "elements": "O O O O O O O O O Si O O Si Si O Si Si Si O O O O O O O Si O O O O O Si O O O O O O O O O O Si Si Si O Si O O O Si O O O Si Si O O Si Si Si O Si O Si Si O O Si O Si Si O Hf O O Hf Hf Hf O O Hf Hf O O O O Hf O O O O Hf Hf Hf Hf Hf O O O O Hf Hf O O O Hf O Hf O O O Hf Hf O O Hf O O Hf O Hf O O O Hf Hf O O O O O O Hf O O O O O O O O O O O O O In O O O O Ge Ge O O Ge O O Ge Ge Ge O O In O O", "tags": "01101110110101000101001000100111001000011100110111111101000100000100111121112212122111121122111111222112222212221121222222121221111122122212111111111111111111111111111", "positions_angstrom": [[2.528, 2.356, 7.761], [2.245, 8.901, 10.412], [9.415, 10.094, 10.67], [9.384, 2.866, 5.488], [9.44, 1.254, 15.24], [1.408, 3.983, 14.282], [7.84, 9.4, 12.532], [5.701, 1.542, 8.147], [4.017, 2.443, 9.932], [1.471, 7.591, 9.886], [9.777, 0.232, 5.758], [1.788, 6.227, 10.631], [1.121, 2.605, 8.535], [9.116, 10.35, 12.212], [4.651, 5.591, 5.219], [5.046, 5.304, 8.373], [5.757, 1.38, 6.534], [9.148, 8.909, 9.613], [10.267, 6.33, 7.574], [6.152, 1.958, 13.091], [6.161, 8.542, 7.876], [0.676, 4.146, 8.379], [3.789, 7.402, 14.65], [8.3, 8.687, 6.207], [2.06, 7.514, 8.359], [2.782, 2.344, 6.143], [3.281, 0.506, 11.339], [6.246, 7.569, 5.433], [6.214, 5.723, 7.341], [7.637, 8.223, 9.826], [10.348, 7.838, 9.885], [8.91, 4.993, 11.508], [2.756, 3.814, 5.455], [6.211, 10.37, 6.059], [6.594, 1.948, 10.538], [10.495, 1.789, 7.694], [9.468, 9.701, 8.213], [2.093, 6.323, 6.05], [4.251, 1.66, 5.921], [5.006, 9.093, 10.229], [1.413, 2.092, 10.042], [4.248, 6.071, 12.424], [6.706, 8.83, 6.379], [8.045, 3.649, 6.075], [3.61, 9.454, 11.039], [7.915, 3.753, 11.84], [3.29, 5.213, 6.037], [5.963, 7.855, 13.429], [10.331, 10.026, 13.221], [5.193, 6.627, 9.399], [2.825, 1.995, 10.896], [5.705, 4.058, 9.157], [2.118, 9.0, 15.637], [8.179, 6.172, 12.415], [1.117, 7.121, 7.088], [7.31, 2.26, 11.952], [1.428, 1.684, 5.494], [7.371, 4.934, 5.247], [9.78, 4.975, 8.34], [1.659, 2.964, 15.538], [6.162, 5.963, 5.736], [6.855, 2.518, 6.098], [9.676, 9.382, 6.642], [8.59, 4.231, 7.515], [10.389, 1.69, 6.062], [6.014, 8.078, 9.395], [3.717, 4.89, 7.568], [0.492, 8.458, 6.397], [4.398, 7.477, 13.142], [9.19, 5.153, 9.901], [5.526, 2.479, 9.442], [7.184, 8.824, 13.857], [3.297, 8.931, 23.65], [3.424, 4.26, 17.932], [-0.101, 2.53, 19.361], [5.252, 5.568, 17.95], [1.548, 2.53, 23.22], [1.548, 7.779, 23.218], [10.208, 4.108, 18.18], [6.799, 6.49, 23.587], [4.373, 0.656, 15.166], [3.297, 5.115, 22.12], [5.048, 7.778, 23.219], [8.052, 0.355, 17.71], [8.453, 2.823, 17.7], [3.424, 5.328, 19.98], [6.834, 5.344, 20.008], [-0.199, -0.135, 22.119], [8.309, 8.032, 17.788], [2.986, 2.634, 19.248], [-0.205, 3.681, 23.644], [5.046, 9.245, 21.83], [1.605, 1.107, 19.428], [4.848, 1.578, 19.51], [4.848, 6.81, 19.576], [0.49, -0.052, 15.026], [6.818, 4.042, 18.444], [6.595, 7.861, 19.56], [-0.202, 6.491, 23.586], [3.299, 1.241, 23.592], [1.548, 3.994, 21.828], [6.678, 9.396, 18.224], [3.676, 10.069, 16.648], [8.55, 9.249, 21.826], [1.55, 1.268, 21.638], [8.551, 6.52, 21.632], [8.548, 2.528, 23.213], [-0.201, 8.932, 23.644], [8.624, 1.33, 19.527], [6.795, 3.679, 23.64], [5.044, 1.266, 21.632], [6.799, 1.239, 23.583], [8.467, 6.7, 19.489], [1.593, 6.558, 19.554], [5.048, 6.517, 21.635], [2.22, 0.401, 17.665], [5.046, 2.529, 23.214], [8.547, 3.998, 21.825], [8.553, 1.269, 21.63], [-0.203, 5.114, 22.118], [1.55, 6.516, 21.635], [6.798, -0.137, 22.118], [10.256, 0.107, 19.97], [3.298, 3.682, 23.646], [6.518, 5.522, 15.068], [6.797, 5.114, 22.118], [3.298, -0.136, 22.124], [10.171, 5.406, 20.013], [5.159, 8.484, 17.079], [3.331, 0.221, 20.087], [3.163, 7.779, 19.274], [5.114, 0.283, 18.009], [1.551, 9.243, 21.826], [8.549, 7.781, 23.215], [6.916, -0.012, 19.964], [3.298, 6.489, 23.59], [-0.202, 1.24, 23.59], [5.045, 3.996, 21.824], [6.743, 2.122, 15.804], [6.798, 8.93, 23.643], [6.908, 2.571, 19.78], [-0.045, 7.739, 19.055], [9.235, 5.183, 14.846], [8.601, 1.375, 12.329], [1.309, 6.585, 13.996], [10.228, 9.741, 16.722], [10.393, 4.833, 12.246], [5.118, 6.623, 16.069], [3.072, 6.167, 16.644], [0.444, 3.239, 16.576], [1.518, 4.963, 18.348], [2.743, 3.033, 12.112], [8.278, 1.572, 16.418], [2.069, 7.179, 15.539], [8.498, 5.315, 18.044], [3.74, 8.783, 12.498], [5.937, 1.122, 14.605], [0.49, 6.976, 16.526], [1.705, 1.45, 14.994], [0.214, 5.191, 13.949], [7.879, 6.121, 14.182], [10.039, 8.19, 17.357], [8.164, 7.812, 14.68], [6.802, 10.071, 14.829], [2.586, 5.01, 11.975], [3.046, 3.342, 16.262], [5.114, 3.074, 18.102]]}, "run_times": ["melt and quench of 2 cells with the learned potential PET-MAD, 64 runs (167 atoms): 2,345 to 8,513 s each on 4 vCPUs (AMD EPYC, Intel Xeon).", "r²SCAN relaxation, 126 runs (167 atoms): 116 to 744 s each on 16 vCPUs (AMD EPYC, Intel Xeon).", "HSE06 single point, 4 runs (167 atoms): 436 to 985 s each on 16 vCPUs (AMD EPYC, Intel Xeon).", "r²SCAN relaxation (167 atoms): 988 s on 16 vCPUs (Intel Xeon)."]}